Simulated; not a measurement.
{"formula": "SrY2O4", "space_group": "Pnma", "property": "Bader charges", "method": {"name": "r²SCAN, with Bader's analysis of the density", "program": "our DFT code", "known_error": "In our tests on over 100 crystals, our DFT code's and VASP's mean charges of an element differed by 0.01 e in the median, and by about 0.3 e at most, in perchlorates, where our DFT code's match a calculation with all the electrons."}, "notes": ["A Bader charge is not an oxidation state: in a salt it's usually smaller, and in an alloy it also counts how the atoms share the space.", "Our own script averages the atoms' charges, and gives any maximum of the density on a bond between two like atoms of a non-metal or metalloid to those atoms.", "The remaining notes are on the crystal's structure and ground state.", "The gap in r²SCAN is typically 20 to 30% too narrow, by our tests."], "structure": {"cell": {"a": 10.073, "b": 3.409, "c": 11.921}, "sites": [["Sr", "4c", 0.2472, 0.25, 0.1496], ["Y", "4c", 0.0769, 0.25, 0.3879], ["Y", "4c", 0.0771, 0.25, 0.8895], ["O", "4c", 0.075, 0.25, 0.5774], ["O", "4c", 0.2886, 0.25, 0.825], ["O", "4c", 0.3743, 0.25, 0.5199], ["O", "4c", 0.4855, 0.25, 0.2839]], "relaxed_in": "r²SCAN", "starting_structure": "a measured one from the Crystallography Open Database"}, "values": {"mean_charges_e": {"Sr": 1.57, "Y": 2.18, "O": -1.48}, "mean_basin_volumes_Å3": {"Sr": 16.4, "Y": 12.4, "O": 15.3}}, "ground_state": {"method": "r²SCAN", "program": "our DFT code", "energy_above_hull_meV_per_atom": 0, "magnetic_order": "none"}, "run_times": {"this_property": ["Our DFT code, r²SCAN single point with Bader charges (28 atoms, 96 k-points): 28 s on 16 vCPUs (Intel Xeon)."]}}